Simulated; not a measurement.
{"material": "amorphous SiO₂/largely crystalline HfO₂ with an oxide layer of Eu, at 3.6×10¹⁴ cations/cm²", "family": "thinner and thicker dipole layers between amorphous silica and largely crystalline hafnia", "design": {"dopant": "Eu", "codopant": null, "share": 50, "cations": 4}, "added_cations_1e14_per_cm2": {"Eu": 3.63}, "method": "Learned potentials made this structure. NEP89 quenched the two films, and PET-MAD relaxed them, and then, with every mass set to 25 u, melted the middle of the stack at 5000 K, held it at 3200 K for 4.5 ps, cooled it to 1400 K in 9 ps and then to 100 K, and relaxed it. r²SCAN in VASP at 420 eV (PAW, Γ point, dipole correction) then relaxed it for up to 12 steps, towards 0.12 eV/Å. Atoms tagged 0 stayed where the potentials put them, and those tagged 2 moved as one body. A threshold shift is the vacuum step of a blank, which is the same stack with a layer of HfO₂, less this stack's. The learned potential is poor for open 4f shells, so it melted Y in place of Eu, and only the DFT relaxation tells the two apart. There Eu is trivalent, with its 4f electrons held in the core, so their levels are left out of the gap. Our DFT code has no PAW file of Eu, Gd or Yb with 4f in the core, so VASP calculated these cells. The undoped ones are our DFT code's. The blank's layer has as many cations as this one. What HSE06 adds to the blank is taken from a blank with eight. No cell was tested for whether bonds still join the silica to the hafnia.", "check_against_measurements": "At this dose the method failed its check. With La, Al and Y, mean shifts from the blank were 0.165 V off, where predicting no shift gives 0.166, though the three came out in the measured order. From the stack with no layer, which wasn't the check's zero, they were 0.05 V off. The measured values were interpolated or scaled from other doses, and the other elements and quantities are unchecked at this one. No measured shift was compared for Eu.", "limits": "There is no silicon channel, gate metal or fixed charge, and the layer was put at the interface by hand. The potentials have no explicit long-range electrostatics. PET-MAD's energies favour large dipoles more than r²SCAN's do, so it probably exaggerates differences between layers. The slab's free faces can set its gap. The melt's height is fixed by an assumed volume for each oxide, which the added thickness mostly repeats.", "note": "This is one small glass. Its step scatters from glass to glass by 0.6 to 1.2 V, depending on the layer, so only the mean of many is a prediction. A state's shares are of its weight inside VASP's PAW spheres, and another division would give other shares.", "zero_of_the_shifts": "The blank only adds HfO₂ to HfO₂, which should shift nothing, yet its vacuum step lies 0.21 ± 0.05 V from that of the stack with no layer, for an unknown cause. So the zero of these shifts is unsure by about that much, and those from the blank were mostly more negative than the measured ones.", "threshold_shift_of_all_cells_V": {"mean": -0.26, "standard_error": 0.078, "cells": 127, "mean_from_the_stack_with_no_layer": -0.049}, "r2SCAN": {"vacuum_step_hafnia_less_silica_eV": -0.672, "slab_gap_eV": 3.982, "highest_filled_state_shares": {"O": 0.94, "Si": 0.0, "Hf": 0.06, "Eu": 0.0}, "lowest_empty_state_shares": {"O": 0.16, "Si": 0.0, "Hf": 0.79, "Eu": 0.05}, "threshold_shift_V": 0.012, "largest_force_left_eV_per_angstrom": 0.071, "dopants": {"Eu": {"effective_coordination_number": 4.75, "oxygen_bond_angstrom": 2.273, "share_of_its_oxygens_on_Si": 0.5, "share_of_its_oxygens_on_Hf": 0.67}}, "Si_O_Si_bridges": 41, "oxygens_on_one_Si": 14, "O_O_bonds": 0}, "structure_from_the_learned_potentials": {"cell_angstrom": [10.5, 10.5, 28.0], "elements": "O O Si O O Si O O O O Si Si O Si O O Si Si Si O Si O O O Si Si O O O O Si Si O O O O Si O O O O O Si O Si Si O Si O O O O Si O O O O O O O O Si O Si Si Si O O Si O O O O O Hf O O O O O O Hf Hf Hf Hf O Hf Hf O O O O O O O Hf O Hf O O O O O O Hf O Hf Hf O O Hf O Hf O O O O O Hf Hf Hf O O Hf O O O Hf O O O Hf Hf O O Hf O O O O Hf Hf O O O O O O Eu O Eu Eu O Eu", "tags": "1001110011011110011100101001010001101000000101000011000101100111111101012112212121111221111122222121122112221122212211111111222211122122121122221111111111", "positions_angstrom": [[0.307, 10.157, 13.037], [4.109, 6.675, 7.434], [1.584, 4.051, 7.958], [8.516, 0.969, 11.941], [7.565, 3.706, 14.058], [1.256, 3.963, 13.153], [2.352, 7.379, 5.681], [8.678, 5.124, 7.575], [10.192, 3.854, 12.654], [8.228, 3.743, 9.54], [1.629, 8.667, 6.402], [7.57, 4.783, 15.282], [2.536, 7.467, 14.964], [1.882, 8.686, 9.612], [8.852, 8.804, 12.063], [1.655, 8.47, 8.028], [7.398, 9.168, 8.491], [3.734, 6.992, 11.274], [7.9, 10.015, 11.514], [1.422, 5.287, 14.073], [3.836, 0.393, 6.259], [2.869, 3.189, 7.49], [4.298, 5.489, 11.081], [0.127, 3.354, 7.793], [4.98, 4.449, 12.206], [7.943, 5.652, 6.211], [7.91, 9.407, 5.391], [0.66, 8.614, 10.733], [6.96, 10.434, 7.57], [2.941, 7.521, 9.966], [5.672, 6.67, 7.854], [6.789, 10.482, 5.95], [5.194, 10.15, 5.709], [2.393, 10.206, 9.762], [4.829, 8.147, 11.611], [5.534, 3.272, 6.616], [10.476, 8.785, 12.196], [0.074, 8.82, 5.914], [6.182, 8.06, 8.55], [6.534, 6.389, 6.523], [7.602, 4.289, 5.338], [2.514, 9.981, 6.008], [3.943, 3.288, 6.26], [4.87, 0.018, 10.347], [9.007, 8.393, 6.116], [4.929, 9.766, 11.815], [3.984, 0.674, 7.865], [2.973, 6.073, 6.428], [8.116, 2.613, 7.241], [3.692, 1.853, 5.506], [1.517, 2.471, 13.752], [0.289, 7.555, 13.252], [9.042, 3.619, 8.089], [3.614, 4.779, 5.606], [7.008, 1.477, 5.305], [6.475, 4.335, 11.39], [8.846, 6.849, 5.564], [0.861, 2.018, 10.932], [8.116, 6.134, 14.506], [8.65, 8.45, 7.715], [5.913, 5.393, 8.822], [3.664, 0.666, 9.468], [6.488, 10.057, 12.334], [1.698, 6.856, 13.713], [2.067, 3.038, 10.599], [7.119, 4.975, 9.931], [8.02, 6.118, 10.603], [1.72, 4.21, 9.543], [7.038, 2.917, 6.075], [7.748, 9.754, 9.941], [1.665, 5.462, 7.18], [3.322, 2.147, 10.064], [0.489, 6.009, 22.688], [6.058, 5.092, 15.892], [4.955, 3.496, 16.936], [8.129, 7.75, 20.68], [5.408, 0.755, 20.875], [10.275, 0.893, 17.109], [8.173, 2.498, 22.634], [2.804, 10.417, 17.832], [0.483, 2.509, 22.693], [5.454, 7.575, 18.556], [3.023, 9.188, 16.212], [10.103, 10.364, 15.341], [4.501, 6.352, 15.223], [0.482, 9.512, 22.695], [6.881, 4.25, 22.261], [10.013, 7.637, 18.186], [9.593, 9.429, 19.036], [4.378, 2.224, 18.493], [4.196, 7.678, 17.028], [6.41, 3.921, 18.242], [8.129, 4.248, 20.676], [8.173, 9.495, 22.64], [5.408, 4.255, 20.871], [1.631, 7.76, 22.266], [0.158, 0.757, 20.877], [1.811, 1.632, 17.377], [2.879, 7.766, 20.679], [1.591, 3.405, 18.242], [1.273, 6.732, 18.105], [8.129, 0.747, 20.681], [5.408, 7.758, 20.873], [5.682, 2.185, 15.618], [10.332, 1.63, 12.594], [0.156, 7.76, 20.879], [4.293, 2.506, 21.16], [6.879, 7.75, 22.264], [7.191, 7.56, 17.658], [4.565, 10.294, 15.89], [1.629, 0.76, 22.269], [8.178, 5.994, 22.634], [9.544, 2.504, 21.163], [7.022, 0.561, 17.718], [5.732, 2.503, 22.688], [2.924, 9.511, 22.639], [3.091, 2.361, 16.148], [9.211, 2.558, 19.009], [8.268, 4.254, 18.487], [8.744, 0.685, 18.534], [2.465, 5.177, 18.441], [4.675, 2.945, 12.707], [2.287, 4.007, 11.907], [5.011, 0.49, 17.761], [2.88, 4.258, 20.675], [2.93, 6.01, 22.63], [2.927, 2.513, 22.637], [9.546, 6.004, 21.162], [3.539, 4.985, 16.739], [8.545, 4.414, 16.51], [4.296, 5.965, 19.093], [9.542, 9.507, 21.166], [6.878, 0.75, 22.266], [9.49, 1.598, 14.454], [5.736, 6.004, 22.685], [4.296, 6.007, 21.157], [9.259, 5.967, 18.975], [0.158, 4.255, 20.877], [9.834, 8.452, 16.369], [8.097, 10.058, 14.998], [1.634, 4.257, 22.264], [4.292, 9.507, 21.164], [5.731, 9.503, 22.692], [2.879, 0.764, 20.682], [4.989, 9.448, 19.024], [4.833, 5.388, 13.525], [5.627, 7.79, 14.79], [2.629, 6.991, 12.441], [7.277, 1.454, 14.198], [1.655, 10.452, 15.434], [8.409, 5.172, 12.519], [7.565, 8.052, 15.562], [3.949, 10.386, 12.899], [3.642, 1.618, 14.149]]}, "structure_after_r2SCAN": {"cell_angstrom": [10.5, 10.5, 28.0], "elements": "O O Si O O Si O O O O Si Si O Si O O Si Si Si O Si O O O Si Si O O O O Si Si O O O O Si O O O O O Si O Si Si O Si O O O O Si O O O O O O O O Si O Si Si Si O O Si O O O O O Hf O O O O O O Hf Hf Hf Hf O Hf Hf O O O O O O O Hf O Hf O O O O O O Hf O Hf Hf O O Hf O Hf O O O O O Hf Hf Hf O O Hf O O O Hf O O O Hf Hf O O Hf O O O O Hf Hf O O O O O O Eu O Eu Eu O Eu", "tags": "1001110011011110011100101001010001101000000101000011000101100111111101012112212121111221111122222121122112221122212211111111222211122122121122221111111111", "positions_angstrom": [[0.482, 10.153, 12.972], [4.109, 6.675, 7.434], [1.584, 4.051, 7.958], [8.684, 0.921, 11.878], [7.753, 3.655, 13.942], [1.422, 3.934, 13.116], [2.352, 7.379, 5.681], [8.678, 5.124, 7.575], [10.384, 3.809, 12.551], [8.258, 3.751, 9.544], [1.629, 8.667, 6.402], [7.834, 4.719, 15.171], [2.748, 7.457, 14.896], [1.977, 8.656, 9.598], [8.989, 8.769, 12.046], [1.655, 8.47, 8.028], [7.398, 9.168, 8.491], [3.864, 6.959, 11.205], [8.029, 9.975, 11.491], [1.581, 5.278, 14.001], [3.836, 0.393, 6.259], [2.869, 3.189, 7.49], [4.385, 5.442, 11.05], [0.127, 3.354, 7.793], [5.075, 4.407, 12.185], [7.943, 5.652, 6.211], [7.91, 9.407, 5.391], [0.762, 8.553, 10.71], [6.96, 10.434, 7.57], [3.059, 7.495, 9.902], [5.672, 6.67, 7.854], [6.789, 10.482, 5.95], [5.194, 10.15, 5.709], [2.508, 10.164, 9.789], [5.014, 8.072, 11.505], [5.534, 3.272, 6.616], [10.616, 8.767, 12.18], [0.074, 8.82, 5.914], [6.182, 8.06, 8.55], [6.534, 6.389, 6.523], [7.602, 4.289, 5.338], [2.514, 9.981, 6.008], [3.943, 3.288, 6.26], [5.006, -0.024, 10.294], [9.007, 8.393, 6.116], [5.07, 9.688, 11.75], [3.984, 0.674, 7.865], [2.973, 6.073, 6.428], [8.116, 2.613, 7.241], [3.692, 1.853, 5.506], [1.652, 2.453, 13.738], [0.452, 7.56, 13.25], [9.042, 3.619, 8.089], [3.614, 4.779, 5.606], [7.008, 1.477, 5.305], [6.564, 4.361, 11.368], [8.846, 6.849, 5.564], [1.014, 1.957, 10.89], [8.409, 6.063, 14.404], [8.65, 8.45, 7.715], [5.913, 5.393, 8.822], [3.765, 0.632, 9.474], [6.613, 10.025, 12.304], [1.878, 6.85, 13.669], [2.197, 3.004, 10.563], [7.136, 4.996, 9.898], [8.041, 6.18, 10.476], [1.762, 4.183, 9.543], [7.038, 2.917, 6.075], [7.827, 9.726, 9.925], [1.665, 5.462, 7.18], [3.464, 2.133, 10.036], [0.81, 6.059, 22.542], [6.324, 5.077, 15.756], [5.29, 3.576, 16.953], [8.45, 7.8, 20.534], [5.729, 0.805, 20.729], [10.537, 0.903, 17.007], [8.494, 2.548, 22.488], [3.087, 10.447, 17.682], [0.804, 2.559, 22.547], [5.661, 7.66, 18.447], [3.284, 9.206, 16.093], [10.374, 10.355, 15.277], [4.722, 6.344, 15.18], [0.802, 9.561, 22.549], [7.202, 4.299, 22.115], [10.432, 7.696, 18.153], [9.914, 9.498, 18.922], [4.774, 2.289, 18.483], [4.43, 7.715, 16.895], [6.745, 4.089, 18.184], [8.45, 4.297, 20.53], [8.494, 9.545, 22.494], [5.729, 4.304, 20.725], [1.952, 7.81, 22.12], [0.479, 0.807, 20.731], [2.045, 1.637, 17.275], [3.2, 7.816, 20.533], [1.885, 3.386, 18.156], [1.639, 6.736, 18.053], [8.45, 0.796, 20.535], [5.729, 7.808, 20.727], [6.032, 2.127, 15.837], [10.465, 1.611, 12.539], [0.477, 7.809, 20.733], [4.614, 2.555, 21.014], [7.2, 7.8, 22.118], [7.355, 7.531, 17.559], [4.807, 10.311, 15.693], [1.95, 0.809, 22.123], [8.499, 6.044, 22.488], [9.865, 2.554, 21.017], [7.308, 0.491, 17.621], [6.053, 2.553, 22.542], [3.245, 9.561, 22.493], [3.422, 2.328, 16.143], [9.495, 2.594, 18.874], [8.61, 4.316, 18.371], [9.008, 0.717, 18.434], [2.767, 5.152, 18.389], [4.858, 2.884, 12.684], [2.47, 3.941, 11.88], [5.289, 0.593, 17.555], [3.2, 4.307, 20.529], [3.25, 6.06, 22.484], [3.248, 2.562, 22.491], [9.867, 6.053, 21.016], [3.811, 4.984, 16.679], [8.822, 4.333, 16.382], [4.586, 6.0, 18.965], [9.863, 9.556, 21.02], [7.199, 0.8, 22.12], [9.693, 1.579, 14.399], [6.056, 6.053, 22.539], [4.617, 6.056, 21.011], [9.598, 6.032, 18.824], [0.479, 4.304, 20.731], [10.219, 8.478, 16.334], [8.406, 9.994, 14.911], [1.955, 4.307, 22.118], [4.613, 9.557, 21.018], [6.052, 9.552, 22.546], [3.2, 0.814, 20.536], [5.251, 9.546, 18.86], [4.856, 5.326, 13.505], [5.862, 7.736, 14.637], [2.755, 7.014, 12.363], [7.431, 1.383, 14.199], [1.928, 10.496, 15.299], [8.614, 5.181, 12.369], [7.83, 7.976, 15.467], [4.019, 10.239, 12.798], [3.736, 1.513, 14.077]]}, "run_times": ["melt and quench of 2 cells with the learned potential PET-MAD, 64 runs (154 atoms): 1,886 to 5,614 s each on 4 vCPUs (AMD EPYC, Intel Xeon).", "r²SCAN relaxation in VASP, 127 runs (154 atoms): 874 to 3,984 s each on 16 vCPUs (AMD EPYC, Intel Xeon).", "HSE06 single point in VASP, 4 runs (154 atoms): 1,485 to 1,872 s each on 16 vCPUs (AMD EPYC, Intel Xeon)."]}